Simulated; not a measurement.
{"film": "amorphous Al₂O₃", "guest": "Sb", "charge": "+1", "method": "Plane-wave PAW DFT in our DFT code, at Γ, in fixed periodic cells with one added atom of the guest. Many starts were proposed by a learned potential, and r²SCAN found every structure here, with a cutoff of 330 eV, coarse grids and a held total spin. Energies are single points at those structures, with a free spin and the program's search for lower electronic states, in r²SCAN, r²SCAN+rVV10 and PBEsol at 570 eV, and in HSE06 and DD-PBE0 at 510 eV. (The cutoffs are smooth, and the program's warnings quote their upper ends, 10% higher.) Another method may prefer another site, spin or path than r²SCAN's. DD-PBE0 is PBE0 with 1/ε∞ of exact exchange, here 0.36. A full shell with a wide gap was tested for a magnetic state only in r²SCAN. There is no spin–orbit coupling, and no thermal or zero-point term. A cell's highest filled and lowest empty Kohn–Sham levels are given where they lie at the guest, shifted for its images, which can put them outside the gap.", "cells": "The film is modelled by 6 periodic cells, with no surface, which were chosen from 8 for a low energy and a wide gap. First the learned potential PET-MAD-S 1.6 quenched them from the melt at a median rate of about 60 K/ps, with springs to keep hot anions from pairing. r²SCAN, in an earlier build of our DFT code, then aged each by keeping whichever of over 100 local disturbances lowered it, and r²SCAN+rVV10 relaxed it to zero stress. This record uses 4 of them.", "check_against_measurements": "This film and charge haven't been checked. In the method's main check, which it missed, singly charged ions' barriers in SiO₂ and As₂Se₃ were about a quarter too low. Six looser comparisons were from 56% too low to 31% too high, and four disputed or doubtful measurements were missed by factors of 2 to 9.", "known_errors": "Cells' barriers scatter by a median 21% of their mean. A missed chain leaves a barrier too high, and a missed site too low. Searched twice as hard from another seed, 11 barriers under 2.8 eV moved by a mean of 7% (37% at worst). Higher ones are usually too high: 11 moved by a mean of 12% (39% at worst), mostly downwards. The RPA, at r²SCAN's structures, differed from 113 full shells' barriers by a mean of 4%, and VASP's r²SCAN from 14 barriers by 1%. In cells four times as large, 9 barriers at charge +1 moved by a mean of 1.4%, and 3 other saddles weren't found again. Real films have rarer and deeper traps, and other defects, than a few small cells do.", "film_alone": {"atoms_in_a_cell": {"Al": 44, "O": 66}, "density_g_per_cm3": 3.18, "r²SCAN_permittivity_at_Γ_as_a_median_of_three_cells": {"static": 7.99, "optical": 2.79}, "gap_at_Γ_eV": {"r²SCAN": 4.46, "r²SCAN+rVV10": 4.38, "PBEsol": 3.7, "HSE06": 5.53, "DD-PBE0": 7.41}}, "definitions": "A cell's barrier is the highest top on the lowest chain of hops found that takes the guest from its lowest site to a site at least 10 Å away, and counts from the lowest site. The search, in r²SCAN, pulled the guest from the low sites in many directions, ran elastic bands between some of them, converged the saddles that mattered, and relaxed to both sides of each. The other methods were run only at the first site and r²SCAN's one or two highest tops, so they can miss their own highest. It's that atom's own barrier, with no field and no other defect. The charge is the whole cell's, and the barrier has no correction for its images. The film's strain energy is that of its atoms as they stand, with the guest taken away, over the untouched film. Its lasting change compares the last site with the first, each emptied and relaxed. Two of the film's atoms count as bonded up to 0.33 Å over their covalent radii's sum, unless both are Si, Ge, B or P and they share two or more N, O or C neighbours. A bond is listed as broken or made only if their distance also changes by over 0.5 Å, and a metal's contacts with metals, Si or Ge aren't listed.", "this_charge's_mean_energy_over_the_stablest_at_mid-gap_eV": {"r²SCAN": 0.59, "HSE06": 1.18}, "mean_barrier_eV": {"r²SCAN": 4.57, "r²SCAN+rVV10": 4.58, "PBEsol": 4.15, "HSE06": 4.47, "DD-PBE0": 4.53}, "methods_spread_percent_of_r²SCAN's": 9, "methods_agree_on_the_cells'_order": false, "rates": {"about": "log₁₀ of the rate a second of such a move, from each method's mean barrier, with an assumed prefactor of 10¹³ a second, no field, and the film and the charge unchanged. An error of 0.2 eV is 1.5 powers of ten at 400 °C.", "100 °C": {"r²SCAN": -48.7, "r²SCAN+rVV10": -48.9, "PBEsol": -43.1, "HSE06": -47.4, "DD-PBE0": -48.2, "r²SCAN's_slowest_and_fastest_cells": [-50.8, -47.0]}, "400 °C": {"r²SCAN": -21.2, "r²SCAN+rVV10": -21.3, "PBEsol": -18.1, "HSE06": -20.5, "DD-PBE0": -20.9, "r²SCAN's_slowest_and_fastest_cells": [-22.4, -20.3]}}, "by_cell": {"cell 1": {"search": "6 paths that a learned potential proposed, 200 pulls and 13 bands met 93 sites and 23 converged saddles, in 8,933 force calls, of which the last 4,996 gained little or nothing.", "barrier_eV": {"r²SCAN": 4.45, "r²SCAN+rVV10": 4.47, "PBEsol": 4.34, "HSE06": 4.32, "DD-PBE0": 4.27}, "r²SCAN": {"lowest_site": {"film's_bonds_changed": {"broken": {"Al–O": 1}, "made": {"Al–O": 1}}, "neighbours_Å": "O 2.20, O 2.38, O 2.46, O 2.61", "guest's_Bader_charge_e": 0.69, "cell's_moment_μB": 0, "highest_filled_level": {"over_the_film's_valence_edge_eV": 2.08, "share_on_the_guest": 0.55}, "film's_strain_energy_eV": 1.3, "atoms_within_3.6_Å_of_the_guest_xyz": "O -1.56 1.54 0.12; O 0.80 2.19 -0.47; O 2.32 0.11 -0.83; O -1.94 -1.64 0.62; O 0.95 -2.29 -1.06; Al -0.84 2.48 -1.14; Al 1.93 -1.16 -1.95; Al -2.64 -1.20 -0.97; Al -2.27 1.58 1.67; Al 3.08 -0.47 0.91; O -1.02 1.64 -2.70; O 2.11 -0.64 2.51; Al -2.32 -0.87 2.30; Al 0.82 -1.84 2.72; O -1.49 0.66 2.97; O 0.98 -0.46 -3.23; O 0.81 -3.03 1.41; O -1.70 -2.02 -2.22; Al 2.70 1.92 -1.10; Al -0.97 -3.16 1.19"}, "highest_top": {"distance_from_the_lowest_site_Å": 10.1, "film's_bonds_changed_since_then": {"broken": {"Al–O": 5}, "made": {"Al–O": 2}}, "neighbours_Å": "O 2.09, O 2.10, O 2.61", "guest's_Bader_charge_e": 0.75, "cell's_moment_μB": 0, "highest_filled_level": {"over_the_film's_valence_edge_eV": 2.54, "share_on_the_guest": 0.47}, "film's_strain_energy_eV": 6.06, "atoms_within_3.6_Å_of_the_guest_xyz": "O 1.91 -0.34 -0.76; O -0.46 1.94 0.67; O -2.45 0.43 0.77; O -1.35 -2.22 0.92; Al 2.13 1.16 -1.61; O -2.20 0.75 -1.84; Al -2.30 -1.04 1.77; O 1.72 -2.40 0.98; Al -1.88 1.84 1.72; O 1.94 2.45 -0.40; Al -0.85 1.71 -2.57; O -0.89 -1.03 2.90; Al 2.41 -2.10 -0.66; O 0.95 1.39 -2.95; Al 0.58 3.37 0.66; O 1.87 0.24 2.94; Al -1.39 -3.25 -0.47; Al 0.13 0.28 3.56; Al 2.20 -1.46 2.44"}, "hops": [{"top_eV": 0.76, "neighbours_at_the_top_Å": "O 2.19, O 2.19, O 2.49", "next_site_eV": 0.39, "neighbours_there_Å": "O 2.26, O 2.34, O 2.51, O 2.54", "guest_moves_Å": 1.7, "film's_largest_move_Å": 0.3}, {"top_eV": 1.26, "neighbours_at_the_top_Å": "O 2.17, O 2.25", "next_site_eV": 0.05, "neighbours_there_Å": "O 2.05, O 2.32, O 2.52, O 2.60, Al 3.12", "guest_moves_Å": 1.2, "film's_largest_move_Å": 1.3, "lesser_sites_passed": 1}, {"top_eV": 3.42, "neighbours_at_the_top_Å": "O 2.12, O 2.15, O 2.31, O 2.62", "next_site_eV": 1.1, "neighbours_there_Å": "O 2.17, O 2.20, O 2.46, O 2.47, Al 2.76, Al 3.15", "guest_moves_Å": 5.1, "film's_largest_move_Å": 1.1, "lesser_sites_passed": 3}, {"top_eV": 3.92, "neighbours_at_the_top_Å": "O 2.07, O 2.20, O 2.40, Al 2.53, Al 3.18", "next_site_eV": 3.48, "neighbours_there_Å": "O 2.09, O 2.09, O 2.16, Al 2.49", "guest_moves_Å": 2.5, "film's_largest_move_Å": 1.4}, {"top_eV": 4.03, "neighbours_at_the_top_Å": "O 2.13, O 2.17, O 2.25, O 2.52", "next_site_eV": 3.16, "neighbours_there_Å": "O 2.10, O 2.20, O 2.35, O 2.46", "guest_moves_Å": 0.3, "film's_largest_move_Å": 1.1}, {"top_eV": 4.45, "neighbours_at_the_top_Å": "O 2.09, O 2.10, O 2.61", "next_site_eV": 3.25, "neighbours_there_Å": "O 2.10, O 2.24, O 2.47, Al 3.04", "guest_moves_Å": 0.9, "film's_largest_move_Å": 1.5, "lesser_sites_passed": 1}], "film's_bonds_changed_at_the_end": {"broken": {"Al–O": 10}, "made": {"Al–O": 9}}, "lasting_change_in_the_film_eV": 4.21}}, "cell 2": {"search": "12 paths that a learned potential proposed, 341 pulls and 16 bands met 170 sites and 56 converged saddles, in 16,888 force calls, of which the last 4,933 gained little or nothing.", "barrier_eV": {"r²SCAN": 4.73, "r²SCAN+rVV10": 4.76, "PBEsol": 4.33, "HSE06": 4.52, "DD-PBE0": 4.5}, "r²SCAN": {"lowest_site": {"film's_bonds_changed": {"broken": {"Al–O": 6}, "made": {"Al–O": 5}}, "neighbours_Å": "O 2.06, O 2.29, O 2.49, Al 2.69, Al 2.75", "guest's_Bader_charge_e": 0.64, "cell's_moment_μB": 0, "highest_filled_level": {"over_the_film's_valence_edge_eV": 1.26, "share_on_the_guest": 0.48}, "lowest_empty_level": {"over_the_film's_valence_edge_eV": 3.95, "share_on_the_guest": 0.43}, "film's_strain_energy_eV": 2.11, "atoms_within_3.6_Å_of_the_guest_xyz": "O -1.71 0.92 -0.70; O -0.66 -2.16 -0.39; O 2.33 0.06 0.90; Al 2.30 1.31 -0.47; Al -0.91 -0.06 2.59; O 1.08 2.51 -0.42; Al -1.89 0.36 -2.39; O -0.31 -1.79 2.48; O -2.46 0.34 1.86; Al -2.58 1.79 0.70; Al 0.02 -3.10 1.07; Al -0.71 -2.21 -2.32; O -0.65 -0.65 -3.31; O -2.43 -1.55 -1.85; O 1.71 -2.94 0.54; O -0.34 1.68 3.00; Al 3.03 -1.63 0.77; O 2.96 -1.63 -1.01"}, "highest_top": {"distance_from_the_lowest_site_Å": 3.0, "film's_bonds_changed_since_then": {"broken": {"Al–O": 9}, "made": {"Al–O": 9}}, "neighbours_Å": "O 2.06, O 2.18, O 2.33, Al 2.47", "guest's_Bader_charge_e": 0.61, "cell's_moment_μB": 0, "highest_filled_level": {"over_the_film's_valence_edge_eV": 1.46, "share_on_the_guest": 0.39}, "lowest_empty_level": {"over_the_film's_valence_edge_eV": 3.52, "share_on_the_guest": 0.44}, "film's_strain_energy_eV": 5.85, "atoms_within_3.6_Å_of_the_guest_xyz": "O 1.61 1.08 0.70; O -1.10 1.32 1.34; O 0.19 -2.01 -1.17; Al 1.11 0.44 -2.16; Al 0.53 1.82 1.99; Al -1.23 -0.42 2.46; O 0.51 0.12 2.77; Al 0.26 -2.87 0.53; O -0.86 -2.25 1.77; O -0.35 -0.04 -2.97; O -2.29 1.64 -1.12; O 2.01 -2.39 0.31; Al -1.15 -1.80 -2.36; O 1.95 1.95 -1.84; Al -2.45 2.18 0.61; O -2.61 -0.85 -2.08; Al 2.21 2.65 -0.12; O 2.30 -0.85 -2.44; Al 2.01 -2.41 -1.49"}, "hops": [{"top_eV": 3.91, "top_is": "the highest point of a pull or a band, as no saddle converged", "neighbours_at_the_top_Å": "O 2.42, O 2.42, O 2.55, Al 2.67", "next_site_eV": 1.86, "neighbours_there_Å": "O 2.24, O 2.27, O 2.40, O 2.51", "guest_moves_Å": 2.8, "film's_largest_move_Å": 0.5, "lesser_sites_passed": 1}, {"top_eV": 2.94, "neighbours_at_the_top_Å": "O 2.09, O 2.19, O 2.58, Al 2.60, Al 2.90", "next_site_eV": 2.05, "neighbours_there_Å": "O 1.99, O 2.07, Al 2.50, O 2.63, Al 2.94", "guest_moves_Å": 1.2, "film's_largest_move_Å": 1.2, "lesser_sites_passed": 2}, {"top_eV": 3.87, "neighbours_at_the_top_Å": "O 2.13, O 2.43, O 2.55, O 2.63, Al 2.70", "next_site_eV": 0.24, "neighbours_there_Å": "O 2.13, O 2.23, O 2.40, Al 2.74, Al 2.80", "guest_moves_Å": 4.0, "film's_largest_move_Å": 1.2, "lesser_sites_passed": 2}, {"top_eV": 4.73, "neighbours_at_the_top_Å": "O 2.06, O 2.18, O 2.33, Al 2.47", "next_site_eV": 2.27, "neighbours_there_Å": "O 2.07, O 2.26, O 2.27", "guest_moves_Å": 5.4, "film's_largest_move_Å": 1.1, "lesser_sites_passed": 1}, {"top_eV": 3.32, "neighbours_at_the_top_Å": "O 1.95, O 2.51, Al 2.58, Al 2.78, Al 2.83", "next_site_eV": 2.44, "neighbours_there_Å": "O 2.06, O 2.10, O 2.36, Al 2.76", "guest_moves_Å": 6.1, "film's_largest_move_Å": 1.0, "lesser_sites_passed": 8}, {"top_eV": 3.91, "neighbours_at_the_top_Å": "O 2.05, O 2.13, O 2.38, Al 2.71", "next_site_eV": 3.38, "neighbours_there_Å": "O 2.06, O 2.07, O 2.36, Al 2.68", "guest_moves_Å": 1.3, "film's_largest_move_Å": 1.4, "lesser_sites_passed": 1}], "film's_bonds_changed_at_the_end": {"broken": {"Al–O": 10}, "made": {"Al–O": 9}}, "lasting_change_in_the_film_eV": -0.24}}, "cell 3": {"search": "5 paths that a learned potential proposed, 269 pulls and 15 bands met 133 sites and 32 converged saddles, in 10,640 force calls, of which the last 5,148 gained little or nothing.", "barrier_eV": {"r²SCAN": 4.48, "r²SCAN+rVV10": 4.45, "PBEsol": 3.76, "HSE06": 4.44, "DD-PBE0": 4.65}, "r²SCAN": {"lowest_site": {"film's_bonds_changed": {"broken": {"Al–O": 4}, "made": {"Al–O": 3}}, "neighbours_Å": "O 2.06, O 2.07, Al 2.75, Al 2.83", "guest's_Bader_charge_e": 0.65, "cell's_moment_μB": 0, "highest_filled_level": {"over_the_film's_valence_edge_eV": 1.37, "share_on_the_guest": 0.43}, "film's_strain_energy_eV": 3.79, "atoms_within_3.6_Å_of_the_guest_xyz": "O -0.27 -0.06 -2.04; O -1.79 -1.03 -0.05; O 2.16 1.39 -0.80; Al 1.31 -2.41 0.19; Al -0.89 1.63 2.13; O -1.15 -0.07 2.70; Al -0.17 -1.76 -2.53; O -0.17 -2.98 0.89; O 2.40 -1.50 1.42; O 1.15 -2.49 -1.67; Al -1.88 -2.37 1.13; O -1.01 2.98 0.89; O -0.89 2.49 -1.97; Al 0.29 1.38 -3.03; Al -2.01 2.65 -0.58; O -3.13 1.45 0.00; Al -3.50 -0.24 0.21; Al 2.99 0.41 -1.91"}, "highest_top": {"distance_from_the_lowest_site_Å": 5.3, "film's_bonds_changed_since_then": {"broken": {"Al–O": 7}, "made": {"Al–O": 6}}, "neighbours_Å": "O 2.09, O 2.22, O 2.43, O 2.43, Al 2.59, Al 2.66", "guest's_Bader_charge_e": 0.55, "cell's_moment_μB": 0, "highest_filled_level": {"over_the_film's_valence_edge_eV": 2.28, "share_on_the_guest": 0.44}, "film's_strain_energy_eV": 4.21, "atoms_within_3.6_Å_of_the_guest_xyz": "O 0.19 0.03 2.08; O -0.65 2.12 -0.15; O -0.28 -2.29 0.77; O 0.59 0.30 -2.34; Al -1.98 -1.66 0.18; Al 1.26 -2.32 -0.33; O 1.68 2.06 0.42; Al 0.19 2.43 1.43; Al -0.55 -1.05 -2.61; Al 1.29 2.29 -1.41; O -2.14 -1.34 -1.72; O -2.67 -0.57 1.48; Al 0.49 -1.84 2.45; Al -1.51 0.11 2.74; O 0.23 -2.50 -1.89; O 2.61 -1.37 -1.15; O 2.22 -2.02 1.32; O -1.29 1.99 2.42; Al 2.40 -0.21 -2.53; Al -2.35 2.71 -0.04"}, "hops": [{"top_eV": 1.75, "neighbours_at_the_top_Å": "O 2.17, O 2.28, Al 2.89, Al 2.95, Al 3.03", "next_site_eV": 1.36, "neighbours_there_Å": "O 2.17, O 2.21, Al 2.77, Al 2.94", "guest_moves_Å": 1.3, "film's_largest_move_Å": 1.2, "lesser_sites_passed": 3}, {"top_eV": 4.48, "neighbours_at_the_top_Å": "O 2.09, O 2.22, O 2.43, O 2.43, Al 2.59, Al 2.66", "next_site_eV": 3.64, "neighbours_there_Å": "O 2.04, O 2.17, O 2.41, O 2.52, Al 2.58", "guest_moves_Å": 4.7, "film's_largest_move_Å": 1.9, "lesser_sites_passed": 7}, {"top_eV": 4.21, "neighbours_at_the_top_Å": "O 1.95, O 2.52, O 2.55, Al 2.56, Al 2.71, Al 2.83", "next_site_eV": 1.96, "neighbours_there_Å": "O 2.10, O 2.21, O 2.26, Al 2.48, Al 2.93", "guest_moves_Å": 3.6, "film's_largest_move_Å": 1.5, "lesser_sites_passed": 4}, {"top_eV": 3.35, "neighbours_at_the_top_Å": "O 2.10, O 2.14, O 2.50, Al 3.19", "next_site_eV": 2.76, "neighbours_there_Å": "O 2.12, O 2.15, O 2.21, Al 2.79", "guest_moves_Å": 2.6, "film's_largest_move_Å": 1.4, "lesser_sites_passed": 3}, {"top_eV": 3.72, "neighbours_at_the_top_Å": "O 2.15, O 2.21, O 2.51, Al 2.62", "next_site_eV": 2.81, "neighbours_there_Å": "O 2.12, O 2.27, O 2.40, Al 2.68", "guest_moves_Å": 1.1, "film's_largest_move_Å": 0.8}, {"top_eV": 3.63, "neighbours_at_the_top_Å": "O 2.12, O 2.12, O 2.46, Al 2.53, Al 2.63", "next_site_eV": 2.02, "neighbours_there_Å": "O 2.07, O 2.15, O 2.43, O 2.47, O 2.57, Al 2.70, Al 3.13", "guest_moves_Å": 2.2, "film's_largest_move_Å": 1.6, "lesser_sites_passed": 1}], "film's_bonds_changed_at_the_end": {"broken": {"Al–O": 6}, "made": {"Al–O": 7}}, "lasting_change_in_the_film_eV": -0.66}}, "cell 4": {"search": "5 paths that a learned potential proposed, 385 pulls and 20 bands met 154 sites and 44 converged saddles, in 15,960 force calls, of which the last 5,091 gained little or nothing.", "barrier_eV": {"r²SCAN": 4.64, "r²SCAN+rVV10": 4.64, "PBEsol": 4.18, "HSE06": 4.57, "DD-PBE0": 4.68}, "r²SCAN": {"lowest_site": {"film's_bonds_changed": {"broken": {"Al–O": 3}, "made": {"Al–O": 4}}, "neighbours_Å": "O 2.04, O 2.24, Al 2.70", "guest's_Bader_charge_e": 0.67, "cell's_moment_μB": 0, "highest_filled_level": {"over_the_film's_valence_edge_eV": 0.94, "share_on_the_guest": 0.47}, "lowest_empty_level": {"over_the_film's_valence_edge_eV": 3.36, "share_on_the_guest": 0.54}, "film's_strain_energy_eV": 4.07, "atoms_within_3.6_Å_of_the_guest_xyz": "O 0.05 0.43 -1.99; O 0.40 -2.06 -0.80; Al -2.68 0.24 -0.22; O -1.39 -1.78 1.75; Al 0.14 -1.19 -2.87; O -1.31 1.35 2.72; Al -1.61 -0.41 2.89; Al 1.83 -2.83 0.06; O 1.27 2.22 2.22; O 3.07 -1.55 -0.01; O -2.80 0.30 -2.03; Al -0.16 2.05 -2.82; O -1.50 -1.98 -2.45; Al -1.03 -3.13 -1.21; O -3.20 -1.46 -0.28"}, "highest_top": {"distance_from_the_lowest_site_Å": 9.2, "film's_bonds_changed_since_then": {"broken": {"Al–O": 9}, "made": {"Al–O": 7}}, "neighbours_Å": "O 2.06, O 2.12, O 2.40, Al 2.51, Al 2.54", "guest's_Bader_charge_e": 0.52, "cell's_moment_μB": 0, "highest_filled_level": {"over_the_film's_valence_edge_eV": 0.77, "share_on_the_guest": 0.36}, "lowest_empty_level": {"over_the_film's_valence_edge_eV": 3.97, "share_on_the_guest": 0.32}, "film's_strain_energy_eV": 5.97, "atoms_within_3.6_Å_of_the_guest_xyz": "O -1.47 1.45 0.04; O 1.39 0.61 1.48; O -0.31 -1.70 -1.66; Al 0.49 1.32 -2.08; Al -1.45 -2.07 -0.26; O -1.17 0.63 -2.44; Al 1.19 -1.05 2.33; Al -2.56 0.69 -1.16; O 2.76 -1.05 0.25; O 0.52 -2.51 1.54; O 2.14 1.84 -1.11; Al 3.02 0.73 0.00; O -2.80 -1.09 -1.07; O -0.05 -0.21 3.36; Al 0.73 1.43 3.00; O -2.58 -1.87 1.23; O -0.59 2.51 2.29; Al -1.35 3.15 0.54; O 0.06 2.98 -1.79; Al -1.01 -1.01 -3.19; Al 2.58 -2.28 -0.94"}, "hops": [{"top_eV": 4.11, "top_is": "the highest point of a pull or a band, as no saddle converged", "neighbours_at_the_top_Å": "O 2.19, O 2.33, Al 2.60", "next_site_eV": 0.06, "neighbours_there_Å": "O 2.13, O 2.16, O 2.47, Al 2.62", "guest_moves_Å": 0.4, "film's_largest_move_Å": 1.3, "lesser_sites_passed": 4}, {"top_eV": 3.4, "neighbours_at_the_top_Å": "O 2.07, O 2.14, O 2.22, Al 2.59, Al 3.10", "next_site_eV": 2.23, "neighbours_there_Å": "O 2.02, O 2.14, Al 2.52", "guest_moves_Å": 4.3, "film's_largest_move_Å": 2.0, "lesser_sites_passed": 5}, {"top_eV": 3.45, "neighbours_at_the_top_Å": "O 2.03, O 2.07, Al 2.78", "next_site_eV": 1.92, "neighbours_there_Å": "O 2.07, O 2.12, O 2.19, Al 2.58", "guest_moves_Å": 2.0, "film's_largest_move_Å": 0.8}, {"top_eV": 3.81, "neighbours_at_the_top_Å": "O 2.22, O 2.23, O 2.24, Al 2.70, Al 2.76", "next_site_eV": 1.82, "neighbours_there_Å": "O 2.02, O 2.39, O 2.60, Al 2.68", "guest_moves_Å": 2.0, "film's_largest_move_Å": 2.0, "lesser_sites_passed": 3}, {"top_eV": 4.64, "neighbours_at_the_top_Å": "O 2.06, O 2.12, O 2.40, Al 2.51, Al 2.54", "next_site_eV": 2.6, "neighbours_there_Å": "O 2.00, O 2.01, Al 2.49, Al 2.61", "guest_moves_Å": 2.6, "film's_largest_move_Å": 2.3, "lesser_sites_passed": 2}, {"top_eV": 3.82, "neighbours_at_the_top_Å": "O 2.01, O 2.06, O 2.54, Al 2.66, Al 2.87", "next_site_eV": 1.21, "neighbours_there_Å": "O 2.10, O 2.22, O 2.46, O 2.58, Al 2.66, Al 2.85", "guest_moves_Å": 1.9, "film's_largest_move_Å": 1.1}], "film's_bonds_changed_at_the_end": {"broken": {"Al–O": 6}, "made": {"Al–O": 6}}, "lasting_change_in_the_film_eV": -1.83}}}, "doubts": ["Some of these results are doubtful; see the notes after them."], "notes_on_the_results": {"doubts": ["In cell 1 the guest leaves the film damaged, so a lower way probably exists, which may be a collective one."]}, "run_times": ["further relaxations at one charge, in r²SCAN at the searches' cutoff, in our DFT code, 4 runs (111 atoms): 612 to 905 s each on 8 vCPUs (AMD EPYC, Intel Xeon).", "a stretch of the search for hops, in r²SCAN at the searches' cutoff, in our DFT code, 12 runs (111 atoms): 396 to 7,659 s each on 16 vCPUs (AMD EPYC, AMD EPYC 9755, Intel Xeon).", "searches for saddles and their ends with a learned potential, and not DFT, 8 runs (111 atoms): 201 to 710 s each on one shared H100.", "saddles from proposed paths, in r²SCAN at the searches' cutoff, in our DFT code, 4 runs (111 atoms): 1,843 to 11,092 s each on 8 vCPUs (AMD EPYC, Intel Xeon).", "bands that could complete a lower chain, in r²SCAN at the searches' cutoff, in our DFT code, 4 runs (111 atoms): 48 to 67 s each on one H100.", "single points in r²SCAN, with the search for lower states, in our DFT code, 16 runs (110 to 111 atoms): 24 to 896 s each on 8 vCPUs (AMD EPYC, AMD EPYC 9755, Intel Xeon).", "single points in r²SCAN, then r²SCAN+rVV10, then PBEsol, with the search for lower states, in our DFT code, 8 runs (111 atoms): 64 to 447 s each on 8 vCPUs (AMD EPYC, AMD EPYC 9755, Intel Xeon).", "single points in HSE06, then DD-PBE0, with the search for lower states, in our DFT code, 4 runs (111 atoms): 316 to 1,044 s each on 16 vCPUs (AMD EPYC, Intel Xeon).", "relaxations of the film with the guest taken out, in r²SCAN at the searches' cutoff, in our DFT code, 4 runs (110 atoms): 132 to 939 s each on 4 vCPUs (AMD EPYC 9755, Intel Xeon).", "single points in HSE06, then DD-PBE0, with the search for lower states, in our DFT code, 4 runs (111 atoms): 28 to 40 s each on one H100.", "a stretch of the search for hops, in r²SCAN at the searches' cutoff, in our DFT code (111 atoms): 573 s on one H100."]}